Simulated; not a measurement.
{"material": "amorphous Zn₄₆In₂₆Si₁₅Ga₁₃ oxide", "nominal_atomic_percent": {"Ga": 5.54, "In": 11.09, "O": 57.36, "Si": 6.4, "Zn": 19.62}, "how_its_cells_were_made": "The learned potential PET-MAD-S 1.6 cooled 6 melts of about 100 atoms (starting temperature 2800 to 3300 K) at 61 to 72 K/ps, with its pressure corrected to DFT's, to 45% of their starting temperature, and then to 300 K in a few ps. VASP, in r²SCAN+rVV10 without spin, then relaxed each glass's atoms and volume at 0 K. Springs kept the hot anions from pairing. So fast a quench leaves more disorder than a real glass has, and the composition may really crystallise or unmix.", "cell": "Number 2 of 6. One cell's values scatter about the glass's.", "atoms_in_the_cell": {"Ga": 6, "In": 12, "O": 59, "Si": 6, "Zn": 20}, "structure": {"method": "A learned potential's quench, last relaxed in r²SCAN+rVV10 by our DFT code.", "cubic_cell_side_angstrom": 10.903, "positions_angstrom": {"Ga": [[3.05, 10.9, 1.97], [8.95, 7.21, 7.58], [0.3, 3.45, 4.77], [3.29, 5.08, 9.69], [4.56, 7.5, 6.32], [5.41, 6.41, 0.58]], "In": [[1.38, 3.6, 7.51], [5.3, 8.96, 3.14], [0.32, 10.89, 3.82], [2.5, 6.27, 1.7], [4.04, 3.31, 1.81], [3.41, 8.81, 9.94], [0.71, 7.07, 9.11], [7.51, 7.08, 5.0], [8.88, 10.41, 6.69], [7.38, 3.17, 1.41], [1.83, 9.59, 6.96], [9.45, 2.64, 9.87]], "O": [[5.43, 0.98, 7.74], [3.13, 0.28, 6.35], [3.39, 4.06, 6.45], [9.19, 4.03, 2.14], [2.12, 0.75, 3.35], [8.11, 8.45, 6.47], [1.29, 7.14, 0.25], [9.5, 6.66, 4.24], [1.07, 9.14, 5.04], [3.11, 1.58, 0.9], [5.02, 10.07, 10.0], [5.62, 2.49, 0.38], [4.48, 7.27, 1.95], [2.39, 8.09, 8.29], [0.91, 4.94, 5.71], [0.04, 1.06, 9.99], [3.44, 5.05, 3.25], [1.23, 2.25, 5.75], [10.21, 1.58, 2.57], [7.6, 1.27, 6.22], [9.37, 3.44, 5.09], [4.9, 8.98, 7.28], [5.23, 5.92, 6.88], [0.74, 3.75, 3.02], [5.89, 3.32, 6.52], [0.12, 3.23, 0.46], [2.15, 10.65, 8.97], [10.27, 3.46, 8.17], [4.94, 10.76, 2.0], [2.55, 9.59, 0.8], [7.27, 8.16, 2.85], [7.51, 2.68, 8.42], [5.47, 7.46, 4.7], [2.86, 7.26, 5.45], [4.2, 6.69, 10.12], [9.24, 7.12, 1.37], [10.76, 7.5, 7.22], [1.78, 5.31, 8.72], [0.01, 9.34, 9.9], [8.02, 10.22, 8.57], [6.98, 7.28, 0.27], [3.26, 9.19, 3.59], [8.22, 9.53, 0.72], [10.88, 10.57, 7.58], [10.57, 9.62, 2.26], [9.5, 0.06, 4.83], [7.12, 2.29, 3.33], [2.94, 4.54, 0.51], [8.3, 5.76, 6.7], [8.0, 4.26, 10.49], [4.43, 2.47, 3.82], [8.39, 1.59, 0.41], [4.76, 4.21, 8.8], [5.76, 4.83, 1.53], [1.37, 7.25, 3.26], [9.29, 7.18, 9.39], [5.99, 10.38, 4.56], [2.51, 2.6, 8.94], [6.88, 5.16, 4.15]], "Si": [[7.91, 8.08, 1.37], [2.2, 8.23, 4.28], [0.52, 10.7, 9.14], [6.63, 1.97, 7.27], [10.55, 3.11, 2.0], [4.79, 4.42, 7.17]], "Zn": [[8.91, 4.0, 6.99], [2.71, 5.21, 4.99], [8.65, 5.97, 10.78], [1.68, 2.26, 10.66], [5.09, 0.69, 0.17], [5.71, 0.96, 3.43], [2.9, 1.68, 4.89], [3.41, 1.14, 8.16], [5.24, 5.9, 3.32], [4.92, 10.52, 6.06], [8.78, 4.86, 3.8], [10.81, 6.54, 5.62], [8.93, 9.15, 9.85], [6.0, 3.49, 4.49], [8.58, 1.69, 4.45], [9.3, 0.19, 1.34], [0.76, 8.94, 0.82], [6.17, 9.9, 8.51], [10.34, 7.72, 2.86], [6.31, 3.52, 9.75]]}}, "density": {"method": "The volume that VASP's r²SCAN+rVV10 gave after the learned potential's quench.", "known_error": "It was 4% from the measured density (root mean square) in 45 oxide glasses and dense films.", "g_per_cm3": 5.4}, "thermal_conductivity": {"method": "Calculated by the harmonic theory of Allen and Feldman, in r²SCAN+rVV10 without spin, by our plane-wave PAW DFT code. That relaxed the cell's atoms again at its volume, to 0.003 eV/Å, and found its force constants by perturbation theory, at 500 eV and Γ. They were interpolated to 4×4×4 wavevectors, with the long-ranged forces of the Born charges. A mode's diffusivity sums its couplings to the others by the heat flux, and we gave that sum's delta function a Gaussian's standard deviation of 1 meV, which is four spacings of the lower half of the modes. The modes have Bose–Einstein statistics, and the structure is frozen at every temperature. Anharmonicity, the long free paths of sound waves, any electrons' heat and a film's interfaces are left out.", "known_error": "It usually reads low, and it failed its check on films. For about 55 bulk oxide glasses at room temperature, it gave a median 0.8 of the measured value, and 0.65 to 1.1 for eight in ten. About a quarter of those were measured as diffusivities, which we multiplied by our own heat capacities. For 19 oxide and nitride films the median was 0.8 too, but that range was 0.5 to 1.6, and it predicted the changes between one laboratory's films no better than assuming none. In–Zn and In–Ga–Zn oxides read 0.45 to 0.75, and no oxide of Hf or Zr could be checked. Other temperatures are nearly unchecked, and the cold values can be much lower still, as Si₃N₄'s was at 100 K.", "at_300_k_w_per_m_k": 0.668, "along_x_y_and_z_at_300_k_w_per_m_k": [0.692, 0.644, 0.668], "by_temperature_w_per_m_k": {"100 K": 0.413, "150 K": 0.521, "200 K": 0.59, "250 K": 0.636, "300 K": 0.668, "400 K": 0.707, "500 K": 0.728, "600 K": 0.741}}, "dielectric_response": {"method": "Perturbation theory in r²SCAN+rVV10 by our DFT code, on a shifted 2×2×2 mesh, with the ions' part from the harmonic modes at Γ. One soft mode can dominate that part in a cell.", "known_error": "These weren't themselves checked against measurements. In 356 oxide cells both constants were a median 2% above those of a method in VASP, whose static constant erred by about 25% against measured oxides. That one was 1.6 to 1.8 times too high for five of nine films with much La or Zr, and only 0.4 to 0.6 of the four highest measured constants, those of Nb₂O₅, SrTa₂O₆, LaLuO₃ and a bismuth borate.", "electronic_dielectric_constant": 3.74, "static_dielectric_constant": 12.8, "mean_born_charges_e": {"Ga": 2.75, "In": 3.22, "O": -1.96, "Si": 3.14, "Zn": 2.09}}, "run_times": ["r²SCAN+rVV10 relaxation, perturbation theory with a field and Allen–Feldman sums in our DFT code (103 atoms): 587 s on 16 vCPUs (AMD EPYC)."]}